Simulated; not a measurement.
{"formula": "Fe(BF4)2", "space_group": "C2/m", "property": "band gap and magnetic moments under pressure", "method": {"name": "r²SCAN+U+rVV10 (U = 2.5 eV on Fe), from cells of slightly less and more volume with the shape and atoms relaxed, at 0 K", "program": "dft", "known_error": "In our tests of r²SCAN on nine mostly stiff crystals without moments, the gap's dE/d ln V was on average 1.0 eV from the measured one and its dE/dP 7 meV per GPa, though a soft crystal's error per GPa can be many times that, and those tests say nothing of a magnet's slopes."}, "notes": ["Its molecules, chains or layers are only weakly bound to one another, so the modulus, and any slope per GPa, is rough.", "The remaining notes are on the crystal's structure and ground state.", "In our tests on five chlorides and bromides, the gap in r²SCAN with a U was up to 1.5 eV too narrow. We have tested no fluoride, whose gap may be several eV too narrow.", "r²SCAN+U+rVV10 can choose the wrong magnetic order, or give one to a crystal that really has none."], "caution": "Some of these results are doubtful; see the notes after them.", "values": {"gap_slope_with_pressure_meV_per_GPa": -14.6, "gap_slope_with_log_volume_eV": 0.22, "least_direct_gap_slope_with_log_volume_eV": 0.1, "log_moment_slope_with_log_volume": 0.02, "hydrostatic_bulk_modulus_GPa": 15.0}, "structure": {"cell": {"a": 9.379, "b": 5.655, "c": 4.838, "beta": 103.61}, "sites": [["Fe", "2a", 0, 0, 0], ["B", "4i", 0.1982, 0, 0.6709], ["F", "4i", 0.1578, 0, 0.3658], ["F", "4i", 0.3454, 0, 0.7611], ["F", "8j", 0.1295, 0.1966, 0.7686]], "relaxed_in": "r²SCAN+U+rVV10 (U = 2.5 eV on Fe)", "starting_structure": "a calculated one from the Alexandria database"}, "ground_state": {"method": "r²SCAN+U+rVV10", "program": "dft", "energy_above_hull_meV_per_atom": 27, "band_gap_eV": 3.56, "magnetic_order": "antiferromagnetic", "kind_of_order_is_decided_in_this_method": false}, "notes_on_the_results": {"notes": ["With 2% less and more volume (steps of 0.02 in ln V), and the shape and atoms relaxed, in the same magnetic order, the pressure changes by +0.33 and −0.28 GPa, which is a bulk modulus of 15.0 GPa. Each 1% of volume changes a by 0.37%, b by 0.72% and c by −0.16%, and the angles too.", "The r²SCAN+U+rVV10 gap changes by −5 meV when squeezed and by +4 meV when stretched, so dE/d ln V is 0.22 eV and dE/dP is −14.6 meV per GPa.", "The least direct gap changes by −2 meV when squeezed and by +2 meV when stretched, so its dE/d ln V is 0.10 eV and its dE/dP is −6.8 meV per GPa.", "The integral of the spin density's size, which is 0.37 μB per atom, changes by −0.04% when squeezed and by +0.04% when stretched, so d ln m/d ln V is 0.02.", "A slope of under 1 eV in the volume is within the method's error, so even its sign is unsure.", "The remaining notes are on the crystal's structure and ground state.", "The magnetic order is undecided, since the lowest states are too close to rank with confidence.", "The gap depends on the order: in r²SCAN+U+rVV10 and on the same k-points, another state, with a net moment of 4.0 μB per formula unit, has a gap that is 0.06 eV narrower."]}, "run_times": {"this_property": ["r²SCAN+U+rVV10 relaxation in a fixed cell, 9 runs (22 atoms, 160 k-points, spin-polarised): from 22 s (1 step) to 70 s (5 steps) on 16 vCPUs (AMD EPYC), summing to 7.0 min.", "r²SCAN+U+rVV10 single point with band energies, 3 runs (22 atoms, 160 k-points, spin-polarised): from 18 s (bands at 50 k-points) to 35 s (bands at 51 k-points) on 16 vCPUs (AMD EPYC), summing to 76 s.", "Together these used 2.2 vCPU-hours."]}}